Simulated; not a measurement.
{"formula": "Ca5Pd2Ge", "space_group": "I4/mcm", "property": "Bader charges", "method": {"name": "r²SCAN, with Bader's analysis of an all-electron density by linearised augmented plane waves (LAPW), on the structure that was relaxed by PAW", "program": "The DFT code, after a first analysis in the DFT code", "known_error": "LAPW is used since a first analysis by PAW showed a very flat density between the atoms. There a small change of the density can create, remove or multiply the electrons outside the atoms, and the DFT code warns that even a small error or strain can change an atom's charge by over 1 e. We give no figure for LAPW's own error, and these values are for one functional, one volume and one k-mesh, and for its default basis. A larger basis can still change or remove a faint maximum."}, "notes": ["A Bader charge is not an oxidation state: in a salt it's usually smaller, and in an alloy it also counts how the atoms share the space.", "Our own script averages the atoms' charges, and gives any maximum of the density on a bond between two like atoms of a non-metal or metalloid to those atoms.", "Electrons between the atoms, as in an electride, count as an atom's unless the density has a maximum there."], "caution": "The crystal's structure or ground state is in some doubt; see the notes after the results.", "structure": {"cell": {"a": 7.719, "c": 14.225}, "sites": [["Ca", "4c", 0, 0, 0], ["Ca", "16l", 0.1724, 0.6724, 0.142], ["Pd", "8h", 0.3766, 0.8766, 0], ["Ge", "4a", 0, 0, 0.25]], "relaxed_in": "r²SCAN", "starting_structure": "a calculated one from the Alexandria database"}, "values": {"mean_charges_e": {"Ca": 1.27, "Pd": -1.89, "Ge": -2.57}, "mean_basin_volumes_Å3": {"Ca": 16.7, "Pd": 37.7, "Ge": 52.9}}, "ground_state": {"method": "r²SCAN", "program": "dft", "energy_above_hull_meV_per_atom": 29, "magnetic_order": "ferromagnetic", "kind_of_order_is_decided_in_this_method": false}, "notes_on_the_results": {"notes": ["LAPW finds no maxima of the density that belong to no atom, but a small change of the density could create some.", "A run by PAW on the same build, with a cutoff of 700 eV, has no electrons outside the atoms, and the same charges within 0.01 e.", "The LAPW run was spin-polarised, and its cell of 16 atoms ended with an absolute magnetisation of 1.27 μB, for the first analysis's 1.26. Its warning lost_moment compares with the moments that it began with.", "The remaining notes are on the crystal's structure and ground state.", "The magnetic order is undecided, since the lowest states are too close to rank with confidence. DFT often gives a metal weak moments that the real one lacks, so this one's may not be real."]}, "run_times": {"this_property": ["r²SCAN single point with Bader charges (16 atoms, 245 k-points, spin-polarised): 57 s on 16 vCPUs (AMD EPYC).", "r²SCAN all-electron LAPW single point with Bader charges (16 atoms, 245 k-points, spin-polarised): 12 min on 4 vCPUs (Intel Xeon).", "r²SCAN single point with Bader charges (16 atoms, 245 k-points, spin-polarised, 700 eV cutoff): 3.8 min on 4 vCPUs (Intel Xeon).", "Together these used 80 vCPU-minutes."]}}